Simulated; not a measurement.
{"formula": "ZrTeSeS", "space_group": "P2_1/m", "property": "relaxed structure and formation energy", "method": {"name": "r²SCAN+rVV10", "program": "dft", "known_error": "On layered crystals in our tests, it missed measured formation enthalpies by 0.08 eV per atom and volumes by 1.9% on average. Its competing phases and elements may have used one too. Put on one zero, their energies agreed within 0.13 meV per atom in nine of ten, but about one magnetic run in fifty ended in another state."}, "notes": ["The values with spin–orbit coupling rest on a further run, with no atom moved. All the others leave it out.", "The hull is built from a list of measured and predicted phases of these elements, in the same method. Most of those were relaxed by a learned potential and then loosely by DFT, which in a few left the potential's cell as it was.", "In our tests the cohesive energies of 22 transition metals missed by 0.4 eV per atom on average, and a compound carries its elements' errors in proportion.", "Our list of phases has no other structure of this formula, so none was compared."], "caution": "Some of these results are doubtful; see the notes after them.", "structure": {"cell": {"a": 5.348, "b": 3.793, "c": 10.307, "beta": 110.14}, "sites": [["Zr", "2e", 0.1514, 0.25, 0.3605], ["Te", "2e", 0.2103, 0.25, 0.8473], ["Se", "2e", 0.7045, 0.25, 0.7935], ["S", "2e", 0.725, 0.25, 0.455]], "relaxed_in": "r²SCAN+rVV10", "before_relaxation": {"source": "a calculated one from the Open Quantum Materials Database", "space_group": "P2_1/m", "cell": {"a": 5.387, "b": 3.79, "c": 10.27, "beta": 97.98}, "sites": [["Zr", "2e", 0.2079, 0.25, 0.3671], ["Te", "2e", 0.0736, 0.25, 0.8313], ["Se", "2e", 0.586, 0.25, 0.7827], ["S", "2e", 0.7419, 0.25, 0.4555]]}}, "values": {"formation_energy_eV_per_atom": -1.209, "energy_above_hull_meV_per_atom": 53, "cohesive_energy_eV_per_atom": 4.77, "band_gap_eV": 0.0, "states_at_fermi_level_per_eV_per_atom": 0.06, "unenhanced_sommerfeld_coefficient_mJ_per_K2_per_mol_of_atoms": 0.13, "density_g_per_cm3": 5.58, "volume_Å3_per_atom": 24.54, "magnetic_order": "none", "formation_energy_with_spin_orbit_eV_per_atom": -1.207, "band_gap_with_spin_orbit_eV": 0.0, "states_at_fermi_level_with_spin_orbit_per_eV_per_atom": 0.05, "dimensions_of_bonding": 2, "is_polar": false, "nearest_neighbours_Å": {"Te–Se": 2.57, "Zr–S": 2.6}, "neighbours": {"Zr": "4 S (2 at 2.60, 1 at 2.77 and 1 at 2.88 Å), 2 Se at 2.75 Å and 2 Te at 3.01 Å", "Te": "2 Se at 2.57 and 2.88 Å and 2 Zr at 3.01 Å", "Se": "2 Te at 2.57 and 2.88 Å and 2 Zr at 2.75 Å", "S": "4 Zr (2 at 2.60, 1 at 2.77 and 1 at 2.88 Å)"}, "shortest_distances_of_other_pairs_Å": {"Zr–Zr": 3.79}, "lowest_mixture_of_other_formulas": [{"formula": "ZrS2", "space_group": "P-3m1", "share_of_atoms": 0.375, "formation_energy_eV_per_atom": -1.796, "structure_is_from": "the Materials Project"}, {"formula": "ZrSe2", "space_group": "P-3m1", "share_of_atoms": 0.375, "formation_energy_eV_per_atom": -1.57, "structure_is_from": "the Materials Project"}, {"formula": "Te", "share_of_atoms": 0.25}], "energy_above_that_mixture_meV_per_atom": 53}, "notes_on_the_results": {"notes": ["DFT reaches this structure both by itself and after a learned potential has taken the relaxation's first steps. No distortion of lower symmetry was looked for, except any that an order of spins or orbitals brings, so the crystal may be unstable against one.", "The states at the Fermi level are averaged over about 0.1 eV. Its bands overlap so little that this average may be what gives it most of them, so they and the Sommerfeld coefficient are only rough.", "The crystal's relaxation moved far from the starting structure.", "Through its 2 Se and 4 S, Zr shares edges with 6 Zr, and corners with 2 Zr (Zr–S–Zr 142°). That count leaves out Te.", "The strongest bonds, judged by their lengths, form layers, and the shortest contact between those is Te–Se at 4.04 Å.", "The formation energy is relative to ω-Zr (lower in r²SCAN+rVV10 than its usual form), trigonal Te, trigonal Se and orthorhombic S₈.", "No lower state came from starting with parallel spins.", "It has no gap, as the valence and conduction bands overlap, by at least 0.12 eV.", "With spin–orbit coupling it has no gap, as the valence and conduction bands overlap by at least 0.04 eV. Without it there is none, as they overlap by at least 0.12 eV. The two overlaps come from different k-points, so a change in them needn't all be the coupling's.", "Its bands, in r²SCAN+rVV10, touch or overlap only slightly, and that functional can close a real gap."]}, "run_times": {"relaxation_and_ground_state": ["The learned potential PET-MAD, first guess at the structure, which DFT may not use (8 atoms): 16 s on 4 vCPUs (AMD EPYC).", "r²SCAN+rVV10 single point, 3 runs (8 atoms): from 12 s (48 k-points, spin-polarised) to 27 s (168 k-points, light settings) on 4 vCPUs (AMD EPYC), summing to 52 s.", "r²SCAN+rVV10 single point, 3 runs (8 atoms): from 6 s to 8 s (both of those: 168 k-points, spin-polarised, light settings) on 16 vCPUs (AMD EPYC), summing to 22 s.", "r²SCAN+rVV10 relaxation, 4 runs (8 atoms): from 11 s (180 k-points, 6 steps) to 23 s (448 k-points, 6 steps) on 16 vCPUs (AMD EPYC), summing to 63 s.", "r²SCAN+rVV10 relaxation, 2 runs (8 atoms, 48 k-points): 13 s (4 steps) and 15 s (6 steps) on 4 vCPUs (AMD EPYC).", "r²SCAN+rVV10 single point with band energies, 3 runs (8 atoms, 252 k-points): from 7 s (bands at 22 k-points) to 24 s (bands at 1,110 k-points) on 16 vCPUs (AMD EPYC), summing to 48 s.", "r²SCAN+rVV10 single point with density of states (8 atoms, 96 k-points, 768-point k-mesh for the density of states): 12 s on 16 vCPUs (AMD EPYC).", "r²SCAN+rVV10+SOC single point with density of states (8 atoms, 96 k-points, 768-point k-mesh for the density of states): 32 s on 16 vCPUs (AMD EPYC).", "r²SCAN+rVV10+SOC single point with band energies (8 atoms, 96 k-points, bands at 14 k-points): 14 s on 16 vCPUs (AMD EPYC).", "Together these used 57 vCPU-minutes."]}}